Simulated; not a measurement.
{"formula": "La4Pd5Pt2", "space_group": "P2/m", "property": "Bader charges", "method": {"name": "r²SCAN, with Bader's analysis of the density", "program": "our DFT code", "known_error": "In our tests on over 100 crystals, our DFT code's and VASP's mean charges of an element differed by 0.01 e in the median, and by about 0.3 e at most, in perchlorates, where our DFT code's match a calculation with all the electrons."}, "notes": ["Sites are numbered by element in the order of the structure's list, and are given only where an element's atoms differ by 0.05 e or more.", "A Bader charge is not an oxidation state: in a salt it's usually smaller, and in an alloy it also counts how the atoms share the space.", "Our own script averages the atoms' charges, and gives any maximum of the density on a bond between two like atoms of a non-metal or metalloid to those atoms.", "Electrons between the atoms, as in an electride, count as an atom's unless the density has a maximum there.", "The values leave out spin–orbit coupling."], "structure": {"cell": {"a": 7.245, "b": 4.013, "c": 8.542, "beta": 94.01}, "sites": [["La", "2m", 0.255, 0, 0.602], ["La", "2m", 0.2635, 0, 0.1211], ["Pd", "1b", 0, 0.5, 0], ["Pd", "2n", 0.0201, 0.5, 0.3264], ["Pd", "2n", 0.3393, 0.5, 0.8696], ["Pt", "2n", 0.4044, 0.5, 0.355]], "relaxed_in": "r²SCAN", "starting_structure": "a calculated one from the Alexandria database"}, "values": {"mean_charges_e": {"La": 1.56, "Pd": -0.78, "Pt": -1.19}, "charges_of_unlike_sites_e": {"Pd1": -0.74, "Pd2": -0.78, "Pd3": -0.79}, "mean_basin_volumes_Å3": {"La": 20.9, "Pd": 23.0, "Pt": 24.7}}, "ground_state": {"method": "r²SCAN", "program": "our DFT code", "energy_above_hull_meV_per_atom": 30, "magnetic_order": "none"}, "run_times": {"this_property": ["Our DFT code, r²SCAN single point with Bader charges (11 atoms, 336 k-points): 22 s on 16 vCPUs (AMD EPYC)."]}}